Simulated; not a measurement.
{"formula": "Pt3Sn2", "space_group": "Cmcm", "property": "relaxed structure and formation energy", "method": {"name": "r²SCAN", "program": "our DFT code", "known_error": "On alloys and other crystals with few anions or none in our tests, it missed measured formation enthalpies by 0.05 eV per atom and volumes by 1.5% on average. Its competing phases and elements may have used any of our builds. Put on one zero, their energies agreed within 0.13 meV per atom in nine of ten, but about one magnetic run in fifty ended in another state."}, "notes": ["A learned potential took the relaxation's first steps, and DFT finished it. No distortion of lower symmetry was looked for, except any that an order of spins or orbitals brings, so the crystal may be unstable against one.", "The values with spin–orbit coupling rest on a further run, with no atom moved. All the others leave it out. In our tests on six compounds, our DFT code and VASP differed by 0.01 eV per atom on average in the coupling's effect on the formation energy.", "The hull is built from a list of measured and predicted phases of these elements, in the same method. Most of those were relaxed by a learned potential and then loosely by DFT, which in a few left the potential's cell as it was.", "In our tests the cohesive energies of 22 transition metals missed by 0.4 eV per atom on average, and a compound carries its elements' errors in proportion.", "The states at the Fermi level are averaged over about 0.1 eV.", "A label such as Pt1 counts that element's sites, in the structure's order.", "The formation energy is relative to fcc Pt and grey Sn.", "r²SCAN puts grey tin, the reference for Sn, about 0.1 eV per atom too far below white tin, the metal (against the real difference in Mehl et al., arXiv:2010.07168). So a metal's formation energy can be about 0.1 eV too high for each Sn atom, as our fit to measured intermetallics also finds, with a wide scatter. That changes its energy above the hull only where elemental Sn is a competing phase."], "structure": {"cell": {"a": 3.832, "b": 12.576, "c": 7.839}, "sites": [["Pt", "4c", 0, 0.4699, 0.25], ["Pt", "8f", 0, 0.3429, 0.5592], ["Sn", "4a", 0, 0, 0], ["Sn", "4c", 0, 0.2536, 0.25]], "relaxed_in": "r²SCAN", "before_relaxation": {"source": "a calculated one from the Alexandria database", "space_group": "Cmcm", "cell": {"a": 3.866, "b": 12.59, "c": 7.944}, "sites": [["Pt", "4c", 0, 0.4707, 0.25], ["Pt", "8f", 0, 0.3419, 0.5588], ["Sn", "4a", 0, 0, 0], ["Sn", "4c", 0, 0.2533, 0.25]]}}, "values": {"formation_energy_eV_per_atom": -0.497, "energy_above_hull_meV_per_atom": 24, "cohesive_energy_eV_per_atom": 5.21, "band_gap_eV": 0.0, "states_at_fermi_level_per_eV_per_atom": 0.35, "unenhanced_sommerfeld_coefficient_mJ_per_K2_per_mol_of_atoms": 0.83, "density_g_per_cm3": 14.46, "volume_Å3_per_atom": 18.89, "magnetic_order": "none", "formation_energy_with_spin_orbit_eV_per_atom": -0.45, "band_gap_with_spin_orbit_eV": 0.0, "states_at_fermi_level_with_spin_orbit_per_eV_per_atom": 0.37, "dimensions_of_bonding": 3, "is_polar": false, "nearest_neighbours_Å": {"Pt–Sn": 2.67}, "neighbours": {"Pt1": "5 Sn (1 at 2.72 and 4 at 2.77 Å) and 4 Pt (2 at 2.79 and 2 at 2.90 Å)", "Pt2": "5 Sn (1 at 2.67, 2 at 2.72 and 2 at 2.79 Å) and 5 Pt at 2.79 to 3.16 Å", "Sn1": "8 Pt (4 at 2.77 and 4 at 2.79 Å) [distorted cube]", "Sn2": "7 Pt (2 at 2.67 and 5 at 2.72 Å)"}, "shortest_distances_of_other_pairs_Å": {"Sn–Sn": 3.74}, "lowest_mixture_of_other_formulas": [{"formula": "PtSn", "space_group": "P6_3/mmc", "share_of_atoms": 0.6, "formation_energy_eV_per_atom": -0.607, "structure_is_from": "the Materials Project"}, {"formula": "Pt3Sn", "space_group": "Pm-3m", "share_of_atoms": 0.4, "formation_energy_eV_per_atom": -0.393, "structure_is_from": "the Materials Project"}], "energy_above_that_mixture_meV_per_atom": 24}, "notes_on_the_results": {"notes": ["Another structure of this formula, one built by analogy with a form of Ni₃Sn₂, in space group Pnma, lies 59 meV per atom above the crystal.", "The relaxed crystal is itself among the listed phases, one built by analogy with a form of Pt₃Ge₂.", "No lower state came from starting with parallel spins."]}, "run_times": {"relaxation_and_ground_state": ["The learned potential PET-MAD, first guess at the structure, which DFT may not use (10 atoms): 13 s on 4 vCPUs (AMD EPYC).", "Our DFT code, r²SCAN single point, 5 runs (10 atoms): from 10 s to 38 s (both of those: 162 k-points, spin-polarised, light settings) on 4 vCPUs, summing to 1.8 min.", "Our DFT code, r²SCAN relaxation (10 atoms, 240 k-points, 5 steps): 8 s on 16 vCPUs (AMD EPYC).", "Our DFT code, r²SCAN single point with band energies (10 atoms, 240 k-points, bands at 217 k-points): 52 s on 4 vCPUs (Intel Xeon Platinum 8375C).", "Our DFT code, r²SCAN single point with density of states (10 atoms, 108 k-points, 864-point k-mesh for the density of states): 20 s on 4 vCPUs (AMD EPYC 9R45).", "Our DFT code, r²SCAN+SOC single point with density of states (10 atoms, 108 k-points, 864-point k-mesh for the density of states): 67 s on 4 vCPUs (Intel Xeon 6975P-C).", "Together these used 19 vCPU-minutes."]}}